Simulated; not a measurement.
{"formula": "Ba3Au2Bi4", "space_group": "C2/m", "property": "optical response and colour of a metal", "method": {"name": "r²SCAN+rVV10", "program": "dft", "known_error": "In our tests on 21 metals, its reflectance near 633 nm missed the measured one by 4 percentage points in the median, but by 19 to 28 in copper, TiN and AuAl₂, and in an earlier test by 38 in VN."}, "notes": ["The spectrum is that of independent particles, without local fields or spin–orbit coupling. The free electrons' damping isn't calculated, but taken as 0.1 eV. The transitions between bands are smeared by 0.1 eV, and their lifetimes, which would smooth peaks and dips, are left out.", "A reflectance is a flat surface's at normal incidence, and the colour is that of its mirror reflection in daylight. They and ε are means over polarisations. The film is free-standing and has that mean ε, and the sunlight is AM1.5G. The sphere is far smaller than the wavelength, and a value for a range is a mean over photon energy.", "r²SCAN+rVV10 puts the filled d bands of Au too high, so any transitions from them begin too low, in a true metal by some tenths of an eV.", "The lowest plasmon is taken as the first energy at which ε₁ rises through zero with an ε₂ under 2, or under 5 if that zero is sharp. The strongest peak of energy loss can lie far higher. Over 8 eV ε₁ often grazes zero, so the plasmon can be many eV wide, and another zero could have counted. Its energy hasn't been tested against measurement."], "structure": {"cell": {"a": 13.089, "b": 5.012, "c": 9.814, "beta": 103.89}, "sites": [["Ba", "2a", 0, 0, 0], ["Ba", "4i", 0.3429, 0, 0.3301], ["Au", "4i", 0.4059, 0, 0.7241], ["Bi", "4i", 0.0759, 0, 0.3921], ["Bi", "4i", 0.2862, 0, 0.9275]], "relaxed_in": "r²SCAN+rVV10", "starting_structure": "a calculated one from the Alexandria database"}, "values": {"unscreened_plasma_energy_of_free_electrons_eV": 2.28, "least_unscreened_plasma_energy_over_polarisations_eV": 0.98, "polarisation_of_plasmon_and_onset": "in the direction in which the crystal conducts best", "lowest_plasmon_eV": 10.29, "interband_onset_eV": null, "reflectance_percent": {"450 nm": 44, "550 nm": 48, "633 nm": 46, "650 nm": 46}, "permittivity_at_633_nm": {"ε1": 7.1, "ε2": 17}, "interband_ε2": {"0.5 eV": 37, "0.75 eV": 16, "1 eV": 12, "1.25 eV": 13, "1.5 eV": 18, "2 eV": 17, "3 eV": 11, "5 eV": 6.4}, "colour_CIELAB": {"L*": 75, "a*": -2, "b*": 4, "C*": 4}, "sunlight_absorbed_by_an_opaque_piece_percent": 54, "daylight_through_a_10_nm_film_percent": 27, "width_of_hyperbolic_range_eV": 0.0, "absorption_of_a_small_sphere_in_water_um2_per_um3": {"400 to 700 nm": 16, "700 to 1350 nm": 5.0}, "mean_interband_ε2_from_800_to_2500_nm": 17}, "ground_state": {"method": "r²SCAN+rVV10", "program": "dft", "energy_above_hull_meV_per_atom": 93, "magnetic_order": "none"}, "notes_on_the_results": {"notes": ["The free electrons' plasma energy is 2.28 eV (3.0 at 27° from c, 2.3 along b and 1.0 at 41° from a). The plasmon is given for light polarised in the direction in which the crystal conducts best. That polarisation's ε₁ first rises through zero at 1.11 eV, but with an ε₂ of 15 that is too damped to count as a plasmon. The lowest zero that is sharp, or has little loss, is the plasmon at 10.29 eV.", "Up to 8 eV, the mean ε₂ of the transitions between bands has a local peak of 18 at 2.1 eV. For light polarised in the direction in which the crystal conducts best, the ε₂ of the transitions between bands is already over 1 at 0.3 eV, the lowest energy that is looked at, so no onset is given. A clear window, in which it stays under 1 just above the plasmon, is looked for only where the plasmon lies under 5 eV.", "At 633 nm, by axis, ε is 1.8 + 20i at 36° from c, 9.3 + 19i along b and 10 + 11i at 50° from a. Depending on the polarisation, the reflectance runs from 39 to 53%, a contrast of 14 points.", "The absorption of a small sphere of it in water has no strong, clear peak between 0.5 and 5 eV, but rises to 71 μm² per μm³ by 5 eV. The sphere's plasmon needs ε₁ near −3.5 and a small ε₂.", "From 2.05 eV to 5.63 eV, ε₁ is negative for one polarisation and positive for another, and that is the widest of several such stretches. But to count as hyperbolic it has to be larger in size than ε₂ in both, and no such range is 0.05 eV wide. Within that stretch it comes nearest at 4.32 eV, where ε is −3.2 + 6.4i along b and 4.1 + 6.2i at 44° from a."]}, "run_times": {"this_property": ["r²SCAN+rVV10 single point with independent-particle optics (9 atoms, 200 k-points, 100-point k-mesh for the optics, 163 bands, k·p interpolation between the k-points): 48 s on 16 vCPUs (AMD EPYC)."]}}